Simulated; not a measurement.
{"formula": "Sr3MnN3", "space_group": "P6_3/m", "property": "surface energy and work function", "of": {"face": "(0 0 0 1)", "termination": "Sr3MnN3, with Sr3MnN3 at 2.64 Å beneath it as cut"}, "method": {"name": "r²SCAN on a slab", "program": "dft", "known_error": "In our r²SCAN tests on four faces of Fe and Ni, work functions were 0.25 to 1.0 eV too low, and Fe's mean surface energy matched measurement; other magnets' are untested."}, "notes": ["The slab was started in the crystal's magnetic order, and no other was tried at the face.", "The surface stress is rough: in our test on one face of a metal, it went from 0.8 to 1.9 N/m with the mesh and the thickness.", "The moments are sizes, for each element's outermost atoms, however deep those lie. Each is within a sphere whose radius is about 0.4 of its atom's shortest bond, so a change in that bond at the face changes the value by that alone.", "The cut breaks 11.9 Sr–N (2.67 Å) bonds per nm², for the two new faces together.", "The slab is bare and stoichiometric. A learned potential (PET-OMat) chose its cut and starting positions, from which r²SCAN relaxed it. A reconstruction may have been missed, and no other thickness was tried.", "The remaining notes are on the crystal's structure and ground state.", "r²SCAN can give a metal moments that are too large, or that the real one lacks, and can choose the wrong order."], "caution": "The crystal's structure or ground state is in some doubt; see the notes after the results.", "values": {"surface_energy_J_per_m2": 0.67, "work_function_eV": 2.83, "tensile_surface_stress_averaged_over_directions_N_per_m": 0.6, "outer_atoms_move_out_from_slab_middle_A": {"Sr": -0.03, "Mn": -0.12, "N": -0.09}, "moment_within_spheres_of_topmost_atoms_μB": {"Mn": 0.21}, "their_moment_within_spheres_in_the_crystal_μB": {"Mn": 1.29}}, "structure": {"cell": {"a": 7.633, "c": 5.274}, "sites": [["Sr", "6h", 0.3633, 0.0889, 0.25], ["Mn", "2c", "1/3", "2/3", 0.25], ["N", "6h", 0.1203, 0.6942, 0.25]], "relaxed_in": "r²SCAN", "starting_structure": "a calculated one from the Materials Project", "slab": {"atoms": 28, "thickness_A": 10.5, "surface_cell": {"a": 7.63, "b": 7.63, "gamma": 120.0}}}, "ground_state": {"method": "r²SCAN", "program": "dft", "energy_above_hull_meV_per_atom": 0, "magnetic_order": "ferromagnetic"}, "notes_on_the_results": {"notes": ["The remaining notes are on the crystal's structure and ground state.", "Learned potentials relaxed some other structures of this formula and put them higher, and DFT didn't calculate them, so one may still be lower.", "Without a U, r²SCAN may turn an insulating nitride with moments into a metal: in our tests HSE06 opened a gap of over 0.3 eV in 12 of 40 such metals."]}, "run_times": {"this_property": ["The learned potential PET-OMat, first guess at the structure, which DFT may not use (14 atoms): 10 s on 4 vCPUs (Intel Xeon).", "The learned potential PET-OMat, screening and relaxations of candidate slabs, 4 runs: from 88 s (at most 96 atoms, 1 face) to 4.1 min (at most 163 atoms, 1 face) on 16 vCPUs, summing to 11 min.", "r²SCAN relaxation in a fixed cell, 3 runs (spin-polarised, cell with vacuum): from 37 s (28 atoms, 25 k-points, 5 steps) to 3.2 min (42 atoms, 20 k-points, 9 steps) on 16 vCPUs (AMD EPYC), summing to 4.7 min.", "r²SCAN single point, 6 runs (spin-polarised): from 21 s (14 atoms, 832 k-points) to 2.9 min (42 atoms, 48 k-points, cell with vacuum) on 16 vCPUs (AMD EPYC), summing to 7.9 min.", "r²SCAN single point with band energies (28 atoms, 64 k-points, bands at 8 k-points, spin-polarised, cell with vacuum): 66 s on 16 vCPUs (AMD EPYC).", "Together these used 6.7 vCPU-hours.", "These runs were for 3 cuts of its faces together."]}}